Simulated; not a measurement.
{"fragment": "Al(CH3CH(CH2)CH3)(CH2CHCH2)", "formula": "AlC7H14", "abbreviations": {"CH3CH(CH2)CH3": "isobutyl, C4H9"}, "face": "NiAl(110)", "about": "Part of a network of reactions for the thermal atomic layer deposition of NiAl on itself. The slab was cut from the crystal at rev-vdW-DF2's lattice (a = 2.881 Å), and is 6.2 Å thick, with its lowest 50% of atoms held and Al and Ni outermost. In rev-vdW-DF2 it had the lowest surface energy of 8 endings of 5 low-index faces that aren't polar, each in its smallest cell, at chemical potentials midway between those of the film's equilibria with its two neighbouring solids. In rev-vdW-DF2's tests of this slab with Cl, CO and an adatom, a finer k-mesh than the energies' moved an energy of adsorption by up to 0.02 eV (1.2%), a wider cell (where the site was the same) by 0.01 eV (1.1%), and more held layers by 0.04 eV (2.9%), where the percentages are of those energies' mean size.", "method": "Plane-wave PAW DFT. rev-vdW-DF2 made the structures and vibrations, from starts that learned potentials proposed, and r²SCAN+rVV10, optB88-vdW and RPBE are single points on those structures. optB88-vdW is close kin to rev-vdW-DF2, so their agreement shows little, and RPBE has no dispersion, so it binds large fragments too weakly. A star marks what is adsorbed. Each fragment is alone in its cell on a clean face, where a film that grows is crowded and rough. Energies are electronic, with no zero-point energy unless they say so. The slab is Al32Ni32, with its lowest 32 atoms held, in a cell of 0.94 nm² by 25 Å, with a dipole correction. Its k-mesh is 2×2 shifted for structures and 3×3 for energies, which are extrapolated from a Gaussian smearing of 0.2 eV. Each energy had a search for lower electronic states. rev-vdW-DF2's also tested for a magnet, and the other methods have spin only where it found one. Free molecules and solids were relaxed in rev-vdW-DF2 too, in cells and meshes of their own, and each method has one cutoff for them and the slab. Atoms count as bonded within 1.22 times the sum of their covalent radii plus 0.1 Å, and hollows of different stacking aren't told apart. Wavenumbers are with the slab held still, so by the reduced mass the stretch of a bond to one of its atoms is too low, by up to about half where that atom is much the lighter.", "search": "The learned potential PET-MAD relaxed 112 starts, which were made by docking it at random sites. It then tried 96 changes to the lowest. Another learned potential relaxed 144 more starts. DFT relaxed 5 of the proposed structures.", "known_errors": ["Against 9 binding energies of H, O and small molecules on Ru, Rh and Ir, derived from measurements, the mean absolute error was 0.33 eV (29% of the mean size) in rev-vdW-DF2, 0.49 (43%) in r²SCAN+rVV10, 0.33 (29%) in optB88-vdW and 0.29 (25%) in RPBE. In rev-vdW-DF2, all of them were too strong. RPBE's error is mostly that of NH₃ and two alkanes, which it binds too weakly or not at all. In rev-vdW-DF2, 7 differences between them of over 0.2 eV (0.61 on average) were 25% off, and 100% had the right sign. So rev-vdW-DF2 missed our pass mark (0.2 eV and 25%, with differences under 50% off and 85% right in sign). Trends between faces are barely tested. No measured case had a halogen, a precursor or a large ligand, or was on Mo or a compound.", "In all 26 whole reactions that were checked against tabulated enthalpies (of metal halides, carbonyls and RuO₄), all four methods put the way from the gaseous precursor to the film too far uphill, by a mean 1.6 to 1.9 eV a molecule (47% to 57% of the mean size). Their spread doesn't show this error, and how it's shared among the steps is unknown.", "A random 75 early fragments were searched again, about three times as hard and from another seed. In rev-vdW-DF2 that found a state over 0.1 eV lower (3% of a mean formation energy) in 6 of them, by at most 0.8 eV. The larger ones among them had had about 50 to 65 starts on PET-MAD, where later ones have 112."], "formation_energy_eV": {"reaction": "Al(solid) + 7 CH4(g) → Al(CH3CH(CH2)CH3)(CH2CHCH2)* + 7 H2(g)", "rev-vdW-DF2": 4.32, "r²SCAN+rVV10": 4.84, "optB88-vdW": 4.08, "RPBE": 6.42, "range": "2.34 eV, 48% of their mean size (0.76 eV without RPBE)", "signs": "agree"}, "in_rev-vdW-DF2": {"bonded": "Al to 2 Al and 2 Ni; C to 1 Al", "bonds_to_the_slab_Å": {"Al1–Ni(s)": [2.46, 2.54], "Al1–Al(s)": [2.9, 2.92], "C20–Al(s)": [2.33]}, "own_bonds_Å": {"Al1–C2": 2.02, "C2–C5": 1.54, "C5–C7": 1.53, "C5–C11": 1.53, "Al1–C15": 2.1, "C15–C18": 1.43, "C18–C20": 1.38}, "bader_charge_e": 0.31, "bader_charges_e": {"Al1": 1.79, "C2": -0.65, "C5": 0.08, "C7": 0.02, "C11": 0.02, "C15": -0.52, "C18": -0.03, "C20": -0.35}, "work_function_eV": {"clean": 4.89, "with_it": 4.25}, "d_band_centre_of_the_bonded_atoms_when_clean_eV": -1.53, "largest_move_of_a_slab_atom_Å": 0.21, "wavenumbers_cm-1": "17 51 55 69 80 93 109 144 161 181 195 222 241 269 307 336 374 398 411 462 592 639 647 728 792 800 890 915 929 937 948 981 990 1016 1038 1140 1146 1182 1208 1252 1274 1289 1341 1360 1365 1381 1427 1429 1435 1446 1450 1518 2794 2878 2908 2918 2920 2946 2965 2980 2990 3003 3004 3006 3025 3094", "poses_and_their_eV_above_it_on_the_structures_mesh": [["Al to 2 Al and 2 Ni; C to 1 Al", 0.0], ["Al to 2 Al and 2 Ni; C to 1 Al", 0.02], ["Al to 2 Al and 2 Ni; C to 1 Al", 0.05], ["Al to 2 Al and 2 Ni; C to 1 Ni", 0.07], ["Al to 2 Al and 2 Ni; C to 1 Ni (×2)", 0.08]], "structure_Å": "Al1 0.00 0.00 1.95; C2 1.56 -0.14 3.22; H3 2.24 -0.95 2.89; H4 1.13 -0.49 4.19; C5 2.37 1.14 3.47; H6 2.85 1.43 2.51; C7 3.51 0.90 4.48; H8 4.13 1.80 4.59; H9 3.09 0.65 5.47; H10 4.15 0.07 4.17; C11 1.49 2.31 3.91; H12 0.95 2.06 4.84; H13 2.09 3.21 4.09; H14 0.75 2.56 3.14; C15 -1.60 0.06 3.31; H16 -1.37 0.99 3.85; H17 -1.26 -0.82 3.89; C18 -2.95 -0.05 2.85; H19 -3.49 0.89 2.67; C20 -3.60 -1.22 2.51; H21 -4.68 -1.21 2.39; H22 -3.15 -2.19 2.77; Al(s) 1.75 -1.15 -0.06; Al(s) -1.67 1.30 -0.06; Ni(s) -0.74 -1.07 -0.14; Ni(s) 0.81 1.20 -0.13; Al(s) -3.27 -1.10 0.21"}, "run_times": ["a search for a fragment's poses with the learned potential PET-MAD (86 atoms): 1,497 s on 16 vCPUs (AMD EPYC).", "relaxations with a learned potential, and not DFT (86 atoms): 14 s on one shared H100.", "rev-vdW-DF2 relaxation of a slab, 6 runs (64 to 86 atoms): 23 to 287 s each on 16 vCPUs (AMD EPYC).", "rev-vdW-DF2 single point on a slab, with a search for lower electronic states, 3 runs (64 to 86 atoms): 12 to 248 s each on 16 vCPUs (AMD EPYC).", "r²SCAN+rVV10 single point on a slab, with a search for lower electronic states, 2 runs (64 to 86 atoms): 68 to 148 s each on 16 vCPUs (AMD EPYC).", "optB88-vdW single point on a slab, with a search for lower electronic states, 2 runs (64 to 86 atoms): 25 to 62 s each on 16 vCPUs (AMD EPYC).", "RPBE single point on a slab, with a search for lower electronic states, 2 runs (64 to 86 atoms): 17 to 46 s each on 16 vCPUs (AMD EPYC).", "rev-vdW-DF2 force constants of an adsorbate by finite differences in the DFT code, 4 runs (86 atoms): 410 to 667 s each on 16 vCPUs (AMD EPYC)."]}